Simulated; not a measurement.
{"formula": "RbPb2YCl8", "space_group": "P2/m", "property": "relaxed structure and formation energy", "method": {"name": "r²SCAN+rVV10", "program": "dft"}, "notes": ["A learned potential took the relaxation's first steps, and DFT finished it. No distortion of lower symmetry was looked for, except any that an order of spins or orbitals brings, so the crystal may be unstable against one.", "The values with spin–orbit coupling rest on a further run, with no atom moved. All the others leave it out. In our tests on four compounds of Pb, formation energies lay 0.12 eV per atom below measured enthalpies on average without the coupling, and 0.03 below with it.", "The hull is built from a list of measured and predicted phases of these elements, in the same method. Most of those were relaxed by a learned potential and then loosely by DFT, which in a few left the potential's cell as it was.", "In our tests the cohesive energies of 22 transition metals missed by 0.4 eV per atom on average, and a compound carries its elements' errors in proportion.", "Without spin–orbit coupling, which lowers free atoms of Tl, Pb, Bi and Po, the cohesive energy is too high.", "A label such as Cl1 counts that element's sites, in the structure's order.", "The formation energy is relative to bcc Rb, fcc Pb, hcp Y (ferromagnetic in r²SCAN+rVV10, unlike the real metal; the moments lower that metal by about 40 meV per Y atom) and Cl₂ molecules.", "Our list of phases has no other structure of this formula, so none was compared.", "The gap of a halide in r²SCAN+rVV10 is typically 25 to 35% too narrow, by our tests.", "With spin–orbit coupling a gap in r²SCAN+rVV10 is usually too narrow, so it needn't be nearer the real one than the gap without."], "structure": {"cell": {"a": 6.482, "b": 8.889, "c": 6.628, "beta": 90.58}, "sites": [["Rb", "1a", 0, 0, 0], ["Pb", "2l", 0.5, 0.2502, 0.5], ["Y", "1b", 0, 0.5, 0], ["Cl", "2m", 0.2585, 0, 0.6047], ["Cl", "2n", 0.229, 0.5, 0.6669], ["Cl", "4o", 0.2475, 0.2892, 0.1425]], "relaxed_in": "r²SCAN+rVV10", "before_relaxation": {"source": "a calculated one from the Alexandria database", "space_group": "P2/m", "cell": {"a": 6.598, "b": 9.023, "c": 6.869, "beta": 91.06}, "sites": [["Rb", "1a", 0, 0, 0], ["Pb", "2l", 0.5, 0.2506, 0.5], ["Y", "1b", 0, 0.5, 0], ["Cl", "2m", 0.2765, 0, 0.6244], ["Cl", "2n", 0.2443, 0.5, 0.6885], ["Cl", "4o", 0.2319, 0.2906, 0.1598]]}}, "values": {"formation_energy_eV_per_atom": -1.966, "energy_above_hull_meV_per_atom": 81, "cohesive_energy_eV_per_atom": 3.79, "band_gap_eV": 3.78, "gap_is_direct": true, "least_direct_gap_eV": 3.78, "density_g_per_cm3": 3.79, "volume_Å3_per_atom": 31.82, "magnetic_order": "none", "formation_energy_with_spin_orbit_eV_per_atom": -1.913, "band_gap_with_spin_orbit_eV": 3.22, "least_direct_gap_with_spin_orbit_eV": 3.22, "dimensions_of_bonding": 3, "is_polar": false, "nearest_neighbours_Å": {"Y–Cl": 2.64, "Pb–Cl": 2.81, "Rb–Cl": 3.12}, "neighbours": {"Rb": "6 Cl (2 at 3.12 and 4 at 3.17 Å) [RbCl₆ octahedron, angles 72 to 108°]", "Pb": "6 Cl (2 at 2.81, 2 at 2.89 and 2 at 3.05 Å) [PbCl₆ octahedron, angles 75 to 102°]", "Y": "6 Cl (4 at 2.64 and 2 at 2.67 Å) [YCl₆ octahedron]", "Cl1": "2 Pb at 2.81 Å (105° apart) and 1 Rb at 3.12 Å", "Cl2": "1 Y at 2.67 Å and 2 Pb at 3.05 Å", "Cl3": "1 Y at 2.64 Å, 1 Pb at 2.89 Å and 1 Rb at 3.17 Å"}, "lowest_mixture_of_other_formulas": [{"formula": "PbCl2", "space_group": "Pnma", "share_of_atoms": 0.5, "formation_energy_eV_per_atom": -1.464, "structure_is_from": "the Materials Project"}, {"formula": "RbY2Cl7", "space_group": "Pnma", "share_of_atoms": 0.278, "formation_energy_eV_per_atom": -2.672, "structure_is_from": "the Materials Project"}, {"formula": "Rb2YCl5", "space_group": "Pnma", "share_of_atoms": 0.222, "formation_energy_eV_per_atom": -2.575, "structure_is_from": "Alexandria"}], "energy_above_that_mixture_meV_per_atom": 81}, "notes_on_the_results": {"notes": ["Through its 6 Cl, Pb shares edges with 2 Pb, and corners with 4 Y. Through its 6 Cl, Y shares corners with 8 Pb. That count leaves out Rb.", "No moments survive from a start with parallel spins.", "The band gap is direct, at the zone-boundary point k = (0.5, 0, 0). Here k is in the reciprocal axes of the conventional cell."], "on_the_method": {"known_error": "On compounds with a large volume per atom in our tests, it missed measured formation enthalpies by 0.06 eV per atom and volumes by 1.7% on average. Its competing phases and elements may have used any of our builds. Put on one zero, their energies agreed within 0.13 meV per atom in nine of ten, but about one magnetic run in fifty ended in another state."}}, "run_times": {"relaxation_and_ground_state": ["The learned potential PET-MAD, first guess at the structure, which DFT may not use (12 atoms): 22 s on 4 vCPUs (AMD EPYC).", "r²SCAN+rVV10 single point, 2 runs (12 atoms): 9 s (3×3×3 k-mesh) and 20 s (24 k-points, spin-polarised) on 4 vCPUs (Intel Xeon).", "r²SCAN+rVV10 single point (12 atoms, 96 k-points): 8 s on 16 vCPUs (Intel Xeon).", "r²SCAN+rVV10 relaxation (12 atoms, 24 k-points, 5 steps): 5 s on 16 vCPUs (AMD EPYC).", "r²SCAN+rVV10 single point with band energies (12 atoms, 24 k-points, bands at 88 k-points): 10 s on 16 vCPUs (Intel Xeon).", "r²SCAN+rVV10 single point with band energies, 2 runs (12 atoms, 24 k-points): 15 s (bands at 17 k-points) and 22 s (bands at 20 k-points) on 4 vCPUs (Intel Xeon).", "r²SCAN+rVV10+SOC single point with band energies, 2 runs (12 atoms, 3×3×3 k-mesh): 13 s (bands at 12 k-points) and 16 s (with a search for the band edges over many further k-points) on 16 vCPUs (Intel Xeon).", "Together these used 20 vCPU-minutes."]}}